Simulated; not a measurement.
{"formula": "Hf2ZrZn3", "space_group": "P4/mmm", "property": "Bader charges", "method": {"name": "r²SCAN, with Bader's analysis of the density", "program": "our DFT code", "known_error": "In our tests on over 100 crystals, our DFT code's and VASP's mean charges of an element differed by 0.01 e in the median, and by about 0.3 e at most, in perchlorates, where our DFT code's match a calculation with all the electrons."}, "notes": ["A Bader charge is not an oxidation state: in a salt it's usually smaller, and in an alloy it also counts how the atoms share the space.", "Our own script averages the atoms' charges, and gives any maximum of the density on a bond between two like atoms of a non-metal or metalloid to those atoms.", "Electrons between the atoms, as in an electride, count as an atom's unless the density has a maximum there.", "The values leave out spin–orbit coupling."], "values": {"mean_charges_e": {"Hf": 1.07, "Zr": 1.08, "Zn": -1.08}, "mean_basin_volumes_Å3": {"Hf": 16.7, "Zr": 16.8, "Zn": 19.0}}, "structure": {"cell": {"a": 3.288, "c": 9.915}, "sites": [["Hf", "2g", 0, 0, 0.3347], ["Zr", "1a", 0, 0, 0], ["Zn", "1d", 0.5, 0.5, 0.5], ["Zn", "2h", 0.5, 0.5, 0.1719]], "relaxed_in": "r²SCAN", "starting_structure": "a calculated one from the Alexandria database"}, "ground_state": {"method": "r²SCAN", "program": "our DFT code", "energy_above_hull_meV_per_atom": 22, "magnetic_order": "none"}, "run_times": {"this_property": ["Our DFT code, r²SCAN single point with Bader charges (6 atoms, 864 k-points): 22 s on 4 vCPUs (AMD EPYC)."]}}